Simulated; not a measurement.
{"formula": "La3NiIr2Sn3", "space_group": "P-62m", "property": "plasma frequency and Fermi velocity", "method": {"name": "r²SCAN", "program": "The DFT code and BoltzTraP2 26.3.1", "known_error": "In our tests on 28 metals, its plasma frequencies missed the measured ones by 13% in the median and were mostly too high, most of all in the magnets Fe and FeSn, at 1.7 and 2.6 times the measured."}, "notes": ["BoltzTraP2 interpolated the bands from 228 irreducible k-points. The sums over the Fermi surface are at 300 K, without spin–orbit coupling. The plasma frequency is Drude's, unscreened. All electrons are taken to have one mean free path λ, which isn't calculated. Correlations that make electrons heavier are left out."], "values": {"plasma_frequency_eV": 2.93, "rms_fermi_velocity_1e5_m_per_s": 4.13, "resistivity_times_mean_free_path_1e-16_ohm_m2": 26.1, "lowest_plasma_frequency_eV": 2.36, "highest_plasma_frequency_eV": 3.81, "resistivity_times_mean_free_path_along_best_axis_1e-16_ohm_m2": 16.6, "resistivity_times_mean_free_path_along_worst_axis_1e-16_ohm_m2": 36.6}, "structure": {"cell": {"a": 7.545, "c": 4.144}, "sites": [["La", "3f", 0.4177, 0, 0], ["Ni", "1a", 0, 0, 0], ["Ir", "2d", "1/3", "2/3", 0.5], ["Sn", "3g", 0.7583, 0, 0.5]], "relaxed_in": "r²SCAN", "starting_structure": "a calculated one from the Open Quantum Materials Database"}, "ground_state": {"method": "r²SCAN", "program": "dft", "energy_above_hull_meV_per_atom": 2, "magnetic_order": "none"}, "notes_on_the_results": {"notes": ["The plasma frequency is 2.36 eV in the ab plane and 3.81 along c, with a root mean square of 2.93. On their own k-mesh, these sums have 0.44 states per eV and atom at the Fermi level.", "The resistivity times λ is 36.6 × 10⁻¹⁶ Ω m² in the ab plane and 16.6 along c, with a harmonic mean of 26.1."]}, "run_times": {"this_property": ["r²SCAN single point with band energies (9 atoms, 270 k-points, bands at 42 k-points): 31 s on 4 vCPUs (AMD EPYC).", "r²SCAN single point with band energies, 4 runs (9 atoms, 270 k-points): from 16 s (bands at 108 k-points) to 33 s (bands at 320 k-points) on 16 vCPUs (AMD EPYC), summing to 97 s.", "BoltzTraP2, band interpolation and Boltzmann transport, 3 runs (9 atoms, 6 bands): from 3 s (42 irreducible k-points) to 4 s (228 irreducible k-points) on 4 vCPUs (Intel Xeon), summing to 10 s.", "Together these used 29 vCPU-minutes."]}}